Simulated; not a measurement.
{"formula": "TlYBr4", "space_group": "C2/m", "property": "effective masses", "method": {"name": "r²SCAN+rVV10 without spin–orbit coupling or phonons, as the bare bands' conductivity masses, averaged over each edge's carriers at 300 K", "program": "The DFT code and BoltzTraP2 26.3.1", "known_error": "In our tests against HSE06 with spin–orbit coupling, r²SCAN's mean masses were 8% off for the electrons of 12 semiconductors and 13% off for the holes of nine, which were mostly too light."}, "notes": ["The layers lie in the bc plane.", "A carrier's mass is the harmonic mean over directions.", "The distance to the next band is the least at one k-point, among the states within 0.1 eV of the edge.", "Spin–orbit coupling on its heavy atoms can change the masses markedly.", "Values are capped at 50 mₑ. A heavier mass is only rough, and the interpolation's noise can make it far too light.", "Coordinates of k are in the reciprocal axes of the conventional cell.", "The remaining notes are on the crystal's structure and ground state.", "The gap of a halide in r²SCAN+rVV10 is typically 25 to 35% too narrow, by our tests."], "structure": {"cell": {"a": 12.388, "b": 4.206, "c": 8.294, "beta": 105.35}, "sites": [["Tl", "2a", 0, 0, 0], ["Y", "2d", 0, 0.5, 0.5], ["Br", "4i", 0.1255, 0, 0.4083], ["Br", "4i", 0.3625, 0, 0.1798]], "relaxed_in": "r²SCAN+rVV10", "starting_structure": "a calculated one from the Alexandria database"}, "values": {"electron_mass_mₑ": 0.95, "electron_masses_by_direction_mₑ": {"along b": 0.43, "along a": 1.2, "normal to the ab plane": "over 50"}, "electron_mass_within_layers_mₑ": 0.85, "electron_density_of_states_mass_mₑ": 2.2, "effective_density_of_conduction_states_at_300_K_per_cm3": 8.4e+19, "conduction_bottom_at": "zone-boundary point k = (1, 0, −0.5)", "distance_to_the_next_conduction_band_eV": 1.1, "hole_mass_mₑ": 0.98, "hole_masses_by_direction_mₑ": {"at 10° from c": 0.43, "along b": 2.0, "at 10° from the normal to the bc plane": 4.5}, "hole_mass_within_layers_mₑ": 0.72, "hole_density_of_states_mass_mₑ": 1.4, "effective_density_of_valence_states_at_300_K_per_cm3": 4.3e+19, "valence_top_at": "zone-boundary point k = (0, 0, 0.5)", "distance_to_the_next_valence_band_eV": 0.51}, "ground_state": {"method": "r²SCAN+rVV10", "program": "dft", "energy_above_hull_meV_per_atom": 57, "magnetic_order": "none"}, "notes_on_the_results": {"notes": ["Electrons, whose edge lies at the zone-boundary point k = (1, 0, −0.5): 0.43 mₑ along b, 1.17 along a and 800 normal to the ab plane, with a harmonic mean of 0.95. Within the layers the mass runs from 0.43 mₑ along b to 16.1 along c, with a harmonic mean of 0.85. Their density-of-states mass, with all bands and valleys, is 2.23 mₑ. At the edge's own wavevector, the next band lies 1.32 eV higher. Among the states within 0.1 eV of the edge, that vertical distance falls to about 1.10 eV."]}, "run_times": {"this_property": ["r²SCAN+rVV10 single point with band energies (6 atoms, 60 k-points, bands at 82 k-points): 16 s on 4 vCPUs (Intel Xeon).", "r²SCAN+rVV10 single point with band energies, 4 runs (6 atoms, 60 k-points): from 6 s (bands at 261 k-points) to 12 s (bands at 320 k-points) on 16 vCPUs (Intel Xeon), summing to 33 s.", "BoltzTraP2, band interpolation and Boltzmann transport (6 atoms, 2 bands, 588 irreducible k-points): 5 s on 4 vCPUs (AMD EPYC).", "Together these used 10 vCPU-minutes."]}}